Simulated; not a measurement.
{"formula": "La8PdAl2", "space_group": "C2/m", "property": "plasma frequency and Fermi velocity", "method": {"name": "r²SCAN", "program": "The DFT code and BoltzTraP2 26.3.1", "known_error": "In our tests on 28 metals, its plasma frequencies missed the measured ones by 13% in the median and were mostly too high, most of all in the magnets Fe and FeSn, at 1.7 and 2.6 times the measured."}, "notes": ["BoltzTraP2 interpolated the bands from 1332 irreducible k-points. The sums over the Fermi surface are at 300 K, without spin–orbit coupling. The plasma frequency is Drude's, unscreened. All electrons are taken to have one mean free path λ, which isn't calculated. Correlations that make electrons heavier are left out."], "values": {"plasma_frequency_eV": 2.25, "rms_fermi_velocity_1e5_m_per_s": 2.71, "resistivity_times_mean_free_path_1e-16_ohm_m2": 28.1, "lowest_plasma_frequency_eV": 1.98, "highest_plasma_frequency_eV": 2.5, "resistivity_times_mean_free_path_along_best_axis_1e-16_ohm_m2": 23.8, "resistivity_times_mean_free_path_along_worst_axis_1e-16_ohm_m2": 33.9}, "structure": {"cell": {"a": 19.207, "b": 5.331, "c": 6.935, "beta": 106.01}, "sites": [["La", "4i", 0.0928, 0, 0.439], ["La", "4i", 0.1561, 0, 0.9496], ["La", "4i", 0.2883, 0, 0.7329], ["La", "4i", 0.4859, 0, 0.2151], ["Pd", "2a", 0, 0, 0], ["Al", "4i", 0.3202, 0, 0.289]], "relaxed_in": "r²SCAN", "starting_structure": "a calculated one from the Alexandria database"}, "ground_state": {"method": "r²SCAN", "program": "dft", "energy_above_hull_meV_per_atom": 30, "magnetic_order": "none"}, "notes_on_the_results": {"notes": ["The plasma frequency is 2.50 eV at 8° from c, 2.24 at 8° from the normal to the bc plane and 1.98 along b, with a root mean square of 2.25. On their own k-mesh, these sums have 0.82 states per eV and atom at the Fermi level.", "The resistivity times λ is 23.8 × 10⁻¹⁶ Ω m² at 7° from c, 28.5 at 7° from the normal to the bc plane and 33.9 along b, with a harmonic mean of 28.1."]}, "run_times": {"this_property": ["r²SCAN single point with band energies, 7 runs (11 atoms, 144 k-points): from 21 s (bands at 205 k-points) to 76 s (bands at 1,332 k-points) on 16 vCPUs (AMD EPYC), summing to 4.1 min.", "BoltzTraP2, band interpolation and Boltzmann transport, 4 runs (11 atoms, 8 bands): from 3 s (70 irreducible k-points) to 10 s (1,332 irreducible k-points) on 4 vCPUs (AMD EPYC), summing to 20 s.", "Together these used 67 vCPU-minutes."]}}